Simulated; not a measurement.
{"formula": "YSe2", "space_group": "P4/nmm", "property": "electric field gradients and quadrupole couplings", "method": {"name": "r²SCAN", "program": "dft", "known_error": "In our tests on 74 crystals, 83 quadrupole couplings of various elements lay typically 10% from the measured ones, and within 25% four times in five, though small ones can be far off."}, "notes": ["The gradients are for atoms at rest. Vzz is the tensor's principal value of largest size. A site's number counts its element's sites in the structure's order."], "caution": "Some of these results are doubtful; see the notes after them.", "values": {"sites": {"Y": {"Vzz_1e21_V_per_m2": -1.68, "asymmetry": 0.0}, "Se1": {"Vzz_1e21_V_per_m2": -22.5, "asymmetry": 0.0, "Vzz_axis": "along c"}, "Se2": {"Vzz_1e21_V_per_m2": -6.92, "asymmetry": 0.0, "Vzz_axis": "along c (towards a neighbouring Y)"}}}, "structure": {"origin_choice": 2, "cell": {"a": 4.072, "c": 8.305}, "sites": [["Y", "2c", 0.25, 0.25, 0.2735], ["Se", "2a", 0.75, 0.25, 0], ["Se", "2c", 0.25, 0.25, 0.6305]], "relaxed_in": "r²SCAN", "starting_structure": "a calculated one from the Alexandria database"}, "ground_state": {"method": "r²SCAN", "program": "dft", "energy_above_hull_meV_per_atom": 43, "magnetic_order": "none"}, "notes_on_the_results": {"notes": ["By Löwdin's projections, Se1's p orbital along the axis of Vzz holds 1.61 electrons, and the two across it 1.36 each on average; Se2's p orbital along the axis of Vzz holds 1.63 electrons, and the two across it 1.57 each on average. These counts move charge from anions to cations, so they compare only between sites with like neighbours, and to about 0.03 electron. In our tests such counts followed large changes of a gradient, but not always those of about 10%.", "At Y, a coarser mesh of k-points may change the gradient by up to a quarter, or by 0.04 × 10²¹ V/m² where it is small.", "The remaining notes are on the crystal's structure and ground state.", "Another structure of this formula, one built by analogy with a form of PmSe₂, in space group P2_1/c, lies 20 meV per atom below the crystal."]}, "run_times": {"this_property": ["r²SCAN single point with electric field gradients (6 atoms, 2,744 k-points): 12 s on 16 vCPUs (Intel Xeon).", "r²SCAN single point with electric field gradients (6 atoms, 1,280 k-points): 22 s on 4 vCPUs (Intel Xeon).", "r²SCAN single point (6 atoms, 648 k-points): 12 s on 4 vCPUs (Intel Xeon).", "Together these used 5.5 vCPU-minutes."]}}